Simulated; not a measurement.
{"formula": "V6NiGa", "space_group": "Pm-3", "property": "magnetic ground state among collinear orders", "method": {"name": "r²SCAN", "program": "dft", "known_error": "On metals of V to Ni other than oxides and halides in our tests, it told rightly whether a magnet has a net moment or is an antiferromagnet in 82 of 96, made strong magnets' net moments 14% too large on average, and gave moments to 13 of 22 that have no magnetic order. Its competing phases and elements may have used any of our builds. Put on one zero, their energies agreed within 0.13 meV per atom in nine of ten, but about one magnetic run in fifty ended in another state."}, "notes": ["The moments are spins alone, and a site's is that within a sphere whose radius is about 0.4 of its atom's shortest bond.", "The polarisation is averaged over about 0.1 eV.", "Moments that are too large can reverse the polarisation's sign, as they do in iron.", "In our tests r²SCAN made most magnetic metals' net moments too large, a few by over half. A weak moment can be several times too large, and even a large one may not be real."], "caution": "Some of these results are doubtful; see the notes after them.", "values": {"magnetic_order": "ferromagnetic", "kind_of_order_is_decided_in_this_method": true, "net_moment_μB_per_formula_unit": 2.83, "magnetisation_T": 0.32, "site_moments_μB": {"V": 0.32, "Ni": 0.3}, "spin_polarisation_at_fermi_level_percent": 40, "list_of_orders": [{"order": "parallel spins", "energy_meV_per_magnetic_atom": 0}, {"order": "no moments", "energy_meV_per_magnetic_atom": 12.1}]}, "structure": {"cell": {"a": 4.696}, "sites": [["V", "6f", 0.2428, 0, 0.5], ["Ni", "1a", 0, 0, 0], ["Ga", "1b", 0.5, 0.5, 0.5]], "relaxed_in": "r²SCAN", "starting_structure": "a calculated one from the Open Quantum Materials Database"}, "ground_state": {"method": "r²SCAN", "program": "dft", "energy_above_hull_meV_per_atom": 35}, "notes_on_the_results": {"notes": ["By their coarse meshes of k-points, the list's energies can be several meV off.", "DFT often gives a metal weak moments that the real one lacks, so this one's may not be real.", "This is the lowest state found from eight collinear starts. The list's distances and energies, per V or Ni atom, are from rougher runs with fewer k-points, on the structure relaxed from parallel spins. With the full k-points, and relaxed only where that promised a gain, the best other state lies 12.9 meV per V or Ni atom higher."]}}